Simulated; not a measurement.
{"series": "A molecule breaks one of a surface atom's bonds (the etchant: H₂O; the proton's relay: a group of the surface; the surface: amorphous Si₃N₄ with 4.3 NH₂ and 4.3 NH per nm²; the site: 2; the atom's end groups: (OH); the atom's bonds to the solid: 3; the kind of bond: one to the solid)", "what_changes": "the bond", "about": "These values are gathered from the members' own records, and the series may have further members that aren't given here. A pair of members is compared in the methods that have both. The methods disagree on it if two put it in opposite orders, each by more than any stated margin, and it's otherwise too close to tell if one is within that margin. Signs are counted likewise. A percentage is null where the mean size is within the margin. Agreement between methods doesn't show that they're right.", "quantities": [{"quantity": "the adsorption energy, in eV", "methods_and_checks": ["Plane-wave PAW DFT on slabs in VASP 6.6.1, with no zero-point terms. A learned potential proposed the structures, r²SCAN+rVV10 converged them, and any other method is a single point on those. Where 17 saddles from the same search were set against experiments, mostly for small molecules on silicon and metals, r²SCAN+rVV10's energy from the gas was off by 0.38 eV on average (70% of their mean size), and too low in 16. Against seven measured activation energies of eliminations from silanes, halodisilanes and germanes in the gas, r²SCAN+rVV10 with zero-point terms was off by 0.18 eV on average (8%), and missed our mark on the changes between like reactions (0.28 eV off, or about 100% of their mean size). On those molecules ωB97M-V (7%) and CCSD(T) (5%) met our marks. The highest step of one atom's removal didn't predict the measured activation energies of eight whole etches of Si and SiO₂, and missed our mark. Three of those, all by halogens or their atoms, had a stage for which no path to a stable product was found, and the other five were off by 0.8 eV on average (about 80%). These checks, and any counts of repeated searches, are from calculations in our DFT code, another code. The quickest 26 of 28 steps that were searched afresh in both codes had the same sort of outcome, though in one a search found only a part of the path. Their r²SCAN+rVV10 barriers and other energies differed by a mean 0.018 eV (under 2%), and by at most 0.05 eV but for two reaction energies (0.13 and 0.28 eV), whose searches probably found different products. The other 2 weren't compared. RPBE has no dispersion term, so can put a state that dispersion binds, as it does a large adsorbed molecule, far too high. The methods' agreement is therefore also counted without it."], "members": [{"member": "to *N (a back bond)", "note": "Its own record lists a doubt.", "r²SCAN+rVV10": -0.71, "HSE06-D3(BJ)": -0.68, "rev-vdW-DF2": -0.66, "RPBE": -0.23}, {"member": "to *NH (a back bond)", "note": "Its own record lists a doubt. The bond may stay as a dative one, so this is an addition across it.", "r²SCAN+rVV10": -0.76, "HSE06-D3(BJ)": -0.75, "rev-vdW-DF2": -0.71, "RPBE": -0.29}], "agreement": {"margin": 0.03, "all methods but RPBE": {"on_each_member's_sign": {"agree": 2, "disagree": 0}, "on_each_pair's_order": {"agree": 1, "disagree": 0}}, "all methods": {"on_each_member's_sign": {"agree": 2, "disagree": 0}, "on_each_pair's_order": {"agree": 1, "disagree": 0}}, "HSE06-D3(BJ) against r²SCAN+rVV10": {"on_each_member's_sign": {"agree": 2, "disagree": 0}, "on_each_pair's_order": {"agree": 1, "disagree": 0}, "mean_difference": 0.02, "mean_absolute_difference_as_percent_of_the_mean_size": 2.7, "mean_absolute_difference_in_changes_between_members_as_percent_of_their_mean_size": 40.0}, "rev-vdW-DF2 against r²SCAN+rVV10": {"on_each_member's_sign": {"agree": 2, "disagree": 0}, "on_each_pair's_order": {"agree": 1, "disagree": 0}, "mean_difference": 0.05, "mean_absolute_difference_as_percent_of_the_mean_size": 6.8, "mean_absolute_difference_in_changes_between_members_as_percent_of_their_mean_size": 0.0}, "RPBE against r²SCAN+rVV10": {"on_each_member's_sign": {"agree": 2, "disagree": 0}, "on_each_pair's_order": {"agree": 1, "disagree": 0}, "mean_difference": 0.475, "mean_absolute_difference_as_percent_of_the_mean_size": 64.6, "mean_absolute_difference_in_changes_between_members_as_percent_of_their_mean_size": 20.0}}}]}